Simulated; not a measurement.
{"formula": "YbCo2", "space_group": "Fd-3m", "property": "magnetic ground state among collinear orders", "method": {"name": "r²SCAN", "program": "dft", "known_error": "On metals of V to Ni other than oxides and halides in our tests, it told rightly whether a magnet has a net moment or is an antiferromagnet in 82 of 96, made strong magnets' net moments 14% too large on average, and gave moments to 13 of 22 that have no magnetic order."}, "notes": ["The moments are spins alone, and a site's is that within a sphere whose radius is about 0.4 of its atom's shortest bond.", "The values with spin–orbit coupling rest on a further run, with no atom moved and the spins started along c. All the others leave it out.", "Moments that are too large can reverse the polarisation's sign, as they do in iron.", "r²SCAN binds trivalent Yb too weakly, by about 0.6 eV for each Yb atom beyond its usual error, and divalent YbCl₂ by 0.4, in our tests against measurement. It also puts Yb's filled 4f levels too high, which narrows the gap of a compound of divalent Yb or closes it.", "In our tests r²SCAN made most magnetic metals' net moments too large, a few by over half. A weak moment can be several times too large, and even a large one may not be real."], "caution": "Some of these results are doubtful; see the notes after them.", "structure": {"origin_choice": 2, "cell": {"a": 7.106}, "sites": [["Yb", "8a", 0.125, 0.125, 0.125], ["Co", "16d", 0.5, 0.5, 0.5]], "relaxed_in": "r²SCAN", "starting_structure": "a measured one from the Crystallography Open Database"}, "values": {"magnetic_order": "ferromagnetic", "kind_of_order_is_decided_in_this_method": true, "net_moment_μB_per_formula_unit": 2.96, "magnetisation_T": 0.77, "site_moments_μB": {"Yb": 0.1, "Co": 1.72}, "spin_polarisation_at_fermi_level_percent": -76, "with_spin_orbit": {"sizes_of_spin_moments_μB": {"Co": 1.7}, "net_spin_moment_μB_per_formula_unit": 2.89}, "without_it_on_the_same_k_points": {"sizes_of_spin_moments_μB": {"Co": 1.72}, "net_spin_moment_μB_per_formula_unit": 2.96}, "list_of_orders": [{"order": "parallel spins", "energy_meV_per_magnetic_atom": 0}, {"order": "spins opposed in 1/4 of the Co–Co pairs at 2.51 Å and half at 4.35 Å", "energy_meV_per_magnetic_atom": 118}, {"order": "spins opposed in 1/3 of the Co–Co pairs at 2.51 Å and 2/3 at 4.35 Å", "energy_meV_per_magnetic_atom": 170}, {"order": "spins opposed in 2/3 of the Co–Co pairs at 2.51 Å and 2/3 at 4.35 Å (1.3 μB on Co)", "energy_meV_per_magnetic_atom": 252}]}, "measured": ["Measurements find no magnetic order, down to 0.3 K, by heat capacity, on a polycrystal (Valenta et al., arXiv:2204.12025, 2022)."], "ground_state": {"method": "r²SCAN", "program": "dft", "energy_above_hull_meV_per_atom": 0}, "notes_on_the_results": {"notes": ["By their coarse meshes of k-points, the list's energies can be several meV off.", "The polarisation is averaged over about 0.1 eV, and is negative since it favours the minority spin.", "In a separate calculation of its elastic constants at 0 K, a strain lowered the structure's energy, so it came out mechanically unstable. These values are for it undistorted.", "This is the lowest state found from six collinear starts. The list's distances and energies, per Co, are from rougher runs with fewer k-points, on the structure relaxed from parallel spins. With the two compared states relaxed and with the full k-points, the best other state lies 99 meV per Co higher. The list leaves out further states, from +268 up.", "Spin–orbit coupling takes the ground state's density of states at the Fermi level from 1.10 to 1.49 per eV per atom. So large a change may come from a sharp peak, and is then unreliable."]}}